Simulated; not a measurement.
{"series": "Capture at the (0/-1) level of Fe_Ga in wurtzite GaN, alone and with a neighbouring defect", "what_changes": "the neighbour", "about": "These values are gathered from the members' own records, and the series may have further members that aren't given here. A pair of members is compared in the methods that have both. The methods disagree on it if two put it in opposite orders, each by more than any stated margin, and it's otherwise too close to tell if one is within that margin. Signs are counted likewise. A percentage is null where the mean size is within the margin. Agreement between methods doesn't show that they're right.", "quantities": [{"quantity": "the level above the valence band, in eV", "methods_and_checks": ["DFT, in supercells of 120 to 224 sites, with the screened hybrid HSE06, r²SCAN with 1/ε∞ of exact exchange (DD-r²SCAN), the middle-range hybrid HISS and plain r²SCAN. Each has its own band edges and its own curves, along the line between the two charges' minima. A small v is a vacancy. HSE06's levels passed their lab check, missing 55 measured ones, mostly in Si, Ge and GaN, by 0.13 eV on average (10% of the gap), while HISS's and r²SCAN's failed it. HSE06's differences within a host missed by 0.14 eV, nearly their own mean size, its only three in oxides were about 0.4 eV too shallow, and no gate oxide or silicon nitride was checked."], "members": [{"member": "Fe_Ga", "note": "Its own record has further notes. It's outside the gap in r²SCAN.", "HSE06": 2.72, "DD-r²SCAN": 3.07, "HISS": 2.76}, {"member": "Fe_Ga–v_Ga", "note": "Its own record has further notes.", "HSE06": 1.44, "DD-r²SCAN": 1.72, "HISS": 1.85, "r²SCAN": 0.97}, {"member": "Fe_Ga–v_N", "note": "Its own record has further notes.", "HSE06": 2.65, "DD-r²SCAN": 2.84, "HISS": 3.33, "r²SCAN": 1.7}, {"member": "Fe_Ga–Li_Ga", "note": "Its own record has further notes.", "HSE06": 0.65, "HISS": 1.01, "r²SCAN": 0.26}, {"member": "Be_Ga–Fe_Ga", "note": "Its own record has further notes.", "DD-r²SCAN": 0.88, "HISS": 0.99, "r²SCAN": 0.48}, {"member": "B_Ga–Fe_Ga", "HSE06": 2.56, "DD-r²SCAN": 2.91, "HISS": 2.61, "r²SCAN": 2.32}, {"member": "Fe_Ga–N_i", "HSE06": 2.58, "DD-r²SCAN": 2.92, "HISS": 2.75}, {"member": "Fe_Ga–F_i", "note": "Its own record has further notes. The search for starts, in HSE06 or r²SCAN, met a state well under its own lowest Fe_Ga–F_i(0), at this charge or another, in which the host had rearranged further or another defect had formed. That state wasn't taken as a start.", "HSE06": 0.93, "DD-r²SCAN": 1.05, "HISS": 0.9, "r²SCAN": 0.98}, {"member": "Fe_Ga–Mg_Ga", "HSE06": 0.57, "DD-r²SCAN": 0.73, "HISS": 0.65, "r²SCAN": 0.53}, {"member": "Al_Ga–Fe_Ga", "note": "It's outside the gap in r²SCAN.", "HSE06": 2.69, "DD-r²SCAN": 3.04, "HISS": 2.74, "r²SCAN": 2.46}, {"member": "Fe_Ga–P_N", "HSE06": 2.59, "DD-r²SCAN": 2.92, "HISS": 2.71, "r²SCAN": 2.26}, {"member": "Ca_Ga–Fe_Ga", "HSE06": 0.75}, {"member": "Fe_Ga–Sc_Ga", "note": "Its own record has further notes. It's outside the gap in r²SCAN.", "HSE06": 2.7, "DD-r²SCAN": 3.05, "HISS": 2.75, "r²SCAN": 2.45}, {"member": "Fe_Ga–Zn_Ga", "note": "Its own record has further notes.", "HSE06": 0.64, "DD-r²SCAN": 0.82, "HISS": 0.79, "r²SCAN": 0.59}, {"member": "As_N–Fe_Ga", "HSE06": 2.62, "DD-r²SCAN": 2.95, "HISS": 2.75, "r²SCAN": 2.31}, {"member": "Cd_Ga–Fe_Ga", "HSE06": 0.73, "HISS": 0.86, "r²SCAN": 0.69}, {"member": "Fe_Ga–In_Ga", "note": "Its own record has further notes. It's outside the gap in r²SCAN.", "HSE06": 2.74, "DD-r²SCAN": 3.09, "HISS": 2.79, "r²SCAN": 2.5}]}, {"quantity": "the mean of the two charges' relaxation energies, in eV", "methods_and_checks": ["DFT, in supercells of 120 to 224 sites, with the screened hybrid HSE06, r²SCAN with 1/ε∞ of exact exchange (DD-r²SCAN), the middle-range hybrid HISS and plain r²SCAN. Each has its own band edges and its own curves, along the line between the two charges' minima. A small v is a vacancy. These missed their lab check: 20 in HSE06, mostly in GaN, were too large by 0.17 eV on average (53% of their mean), as an offset and not a factor, though changes within a host were good to 28%."], "members": [{"member": "Fe_Ga", "note": "Its own record has further notes.", "HSE06": 0.54, "DD-r²SCAN": 0.56, "HISS": 0.62}, {"member": "Fe_Ga–v_Ga", "note": "Its own record has further notes.", "HSE06": 0.47, "DD-r²SCAN": 0.51, "HISS": 0.7, "r²SCAN": 0.35}, {"member": "Fe_Ga–v_N", "note": "Its own record has further notes.", "HSE06": 0.87, "DD-r²SCAN": 0.9, "HISS": 1.03}, {"member": "Fe_Ga–Li_Ga", "note": "Its own record has further notes. HSE06's, DD-r²SCAN's and r²SCAN's rest on an extended curve. In HSE06, DD-r²SCAN, HISS and r²SCAN Fe_Ga–Li_Ga(-1) changes its electronic state on the way to the conduction band, probably as its remaining hole hops to the carrier's atom.", "HSE06": 0.66}, {"member": "Be_Ga–Fe_Ga", "note": "Its own record has further notes. HSE06's, DD-r²SCAN's and r²SCAN's rest on an extended curve.", "DD-r²SCAN": 0.85, "HISS": 0.94, "r²SCAN": 0.55}, {"member": "B_Ga–Fe_Ga", "HSE06": 0.55, "DD-r²SCAN": 0.57, "r²SCAN": 0.47}, {"member": "Fe_Ga–N_i", "HSE06": 0.48, "DD-r²SCAN": 0.49}, {"member": "Fe_Ga–F_i", "note": "Its own record has further notes.", "HSE06": 0.64, "DD-r²SCAN": 0.61, "HISS": 0.66, "r²SCAN": 0.61}, {"member": "Fe_Ga–Mg_Ga", "note": "r²SCAN's rests on an extended curve.", "HSE06": 0.44, "DD-r²SCAN": 0.43}, {"member": "Al_Ga–Fe_Ga", "HSE06": 0.55, "DD-r²SCAN": 0.57}, {"member": "Fe_Ga–P_N", "DD-r²SCAN": 0.47, "HISS": 0.5, "r²SCAN": 0.4}, {"member": "Ca_Ga–Fe_Ga", "HSE06": 0.47, "DD-r²SCAN": 0.44, "HISS": 0.55}, {"member": "Fe_Ga–Sc_Ga", "note": "Its own record has further notes.", "HSE06": 0.54, "DD-r²SCAN": 0.55, "HISS": 0.62}, {"member": "Fe_Ga–Zn_Ga", "note": "Its own record has further notes.", "HSE06": 0.4, "DD-r²SCAN": 0.4, "r²SCAN": 0.37}, {"member": "As_N–Fe_Ga", "DD-r²SCAN": 0.47, "HISS": 0.5, "r²SCAN": 0.4}, {"member": "Cd_Ga–Fe_Ga", "HSE06": 0.39, "HISS": 0.47, "r²SCAN": 0.39}, {"member": "Fe_Ga–In_Ga", "note": "Its own record has further notes.", "HSE06": 0.54, "DD-r²SCAN": 0.55, "HISS": 0.62}]}, {"quantity": "the classical barrier to capturing an electron, in eV, where the level is in the gap and the curves give one under 2.5", "methods_and_checks": ["DFT, in supercells of 120 to 224 sites, with the screened hybrid HSE06, r²SCAN with 1/ε∞ of exact exchange (DD-r²SCAN), the middle-range hybrid HISS and plain r²SCAN. Each has its own band edges and its own curves, along the line between the two charges' minima. A small v is a vacancy. These missed their lab check: half of 16 in HSE06 were 0.12 to 2.3 eV where the measured activation energy is under 0.09, so a high one doesn't show that the real capture is slow."], "members": [{"member": "Fe_Ga", "note": "Its own record has further notes.", "HSE06": 0.0, "DD-r²SCAN": 0.0}, {"member": "Fe_Ga–v_Ga", "note": "Its own record has further notes. HSE06's, DD-r²SCAN's, HISS's and r²SCAN's rest on an extended curve."}, {"member": "Fe_Ga–v_N", "note": "Its own record has further notes.", "HSE06": 0.03, "DD-r²SCAN": 0.0, "HISS": 0.02, "r²SCAN": 0.0}, {"member": "Fe_Ga–Li_Ga", "note": "Its own record has further notes. HSE06's is 0.8 to 1.1, by whether the extension is straight or follows the carrier's eigenvalue, whose 0.8 is usually the nearer. DD-r²SCAN's and HISS's rest on an extended curve. In HSE06, DD-r²SCAN and HISS Fe_Ga–Li_Ga(-1) changes its electronic state on the way to the conduction band, probably as its remaining hole hops to the carrier's atom."}, {"member": "Be_Ga–Fe_Ga", "note": "Its own record has further notes."}, {"member": "B_Ga–Fe_Ga", "HSE06": 0.01, "DD-r²SCAN": 0.02}, {"member": "Fe_Ga–N_i", "HSE06": 0.01, "DD-r²SCAN": 0.04}, {"member": "Fe_Ga–F_i", "note": "Its own record has further notes."}, {"member": "Fe_Ga–Mg_Ga"}, {"member": "Al_Ga–Fe_Ga", "HSE06": 0.0, "DD-r²SCAN": 0.0}, {"member": "Fe_Ga–P_N", "note": "HSE06's, DD-r²SCAN's and HISS's rest on an extended curve.", "HSE06": 0.02, "DD-r²SCAN": 0.06, "r²SCAN": 0.06}, {"member": "Ca_Ga–Fe_Ga"}, {"member": "Fe_Ga–Sc_Ga", "note": "Its own record has further notes.", "HSE06": 0.0, "DD-r²SCAN": 0.0}, {"member": "Fe_Ga–Zn_Ga", "note": "Its own record has further notes."}, {"member": "As_N–Fe_Ga", "note": "HSE06's, DD-r²SCAN's and HISS's rest on an extended curve.", "HSE06": 0.01, "DD-r²SCAN": 0.05, "r²SCAN": 0.08}, {"member": "Cd_Ga–Fe_Ga"}, {"member": "Fe_Ga–In_Ga", "note": "Its own record has further notes.", "HSE06": 0.0, "DD-r²SCAN": 0.0}]}, {"quantity": "the classical barrier to capturing a hole, in eV, where the level is in the gap and the curves give one under 2.5", "methods_and_checks": ["DFT, in supercells of 120 to 224 sites, with the screened hybrid HSE06, r²SCAN with 1/ε∞ of exact exchange (DD-r²SCAN), the middle-range hybrid HISS and plain r²SCAN. Each has its own band edges and its own curves, along the line between the two charges' minima. A small v is a vacancy. These missed their lab check: half of 16 in HSE06 were 0.12 to 2.3 eV where the measured activation energy is under 0.09, so a high one doesn't show that the real capture is slow."], "members": [{"member": "Fe_Ga", "note": "Its own record has further notes."}, {"member": "Fe_Ga–v_Ga", "note": "Its own record has further notes. HSE06's and HISS's rest on an extended curve."}, {"member": "Fe_Ga–v_N", "note": "Its own record has further notes. r²SCAN's rests on an extended curve."}, {"member": "Fe_Ga–Li_Ga", "note": "Its own record has further notes. HSE06's, DD-r²SCAN's, HISS's and r²SCAN's rest on an extended curve.", "HSE06": 0.0, "DD-r²SCAN": 0.04, "HISS": 0.02, "r²SCAN": 0.0}, {"member": "Be_Ga–Fe_Ga", "note": "Its own record has further notes. HSE06's, DD-r²SCAN's, HISS's and r²SCAN's rest on an extended curve.", "HSE06": 0.01, "DD-r²SCAN": 0.01, "HISS": 0.0, "r²SCAN": 0.01}, {"member": "B_Ga–Fe_Ga"}, {"member": "Fe_Ga–N_i", "note": "HSE06's is over 2.5."}, {"member": "Fe_Ga–F_i", "note": "Its own record has further notes. HSE06's, DD-r²SCAN's, HISS's and r²SCAN's rest on an extended curve.", "HSE06": 0.06, "HISS": 0.05, "r²SCAN": 0.09}, {"member": "Fe_Ga–Mg_Ga", "note": "HSE06's, DD-r²SCAN's, HISS's and r²SCAN's rest on an extended curve.", "HSE06": 0.03, "HISS": 0.02, "r²SCAN": 0.02}, {"member": "Al_Ga–Fe_Ga"}, {"member": "Fe_Ga–P_N", "note": "HSE06's is over 2.5."}, {"member": "Ca_Ga–Fe_Ga", "note": "HSE06's, DD-r²SCAN's, HISS's and r²SCAN's rest on an extended curve.", "HSE06": 0.07, "HISS": 0.08, "r²SCAN": 0.07}, {"member": "Fe_Ga–Sc_Ga", "note": "Its own record has further notes."}, {"member": "Fe_Ga–Zn_Ga", "note": "Its own record has further notes. HSE06's, DD-r²SCAN's, HISS's and r²SCAN's rest on an extended curve.", "HSE06": 0.08, "HISS": 0.07, "r²SCAN": 0.07}, {"member": "As_N–Fe_Ga", "note": "HSE06's is over 2.5."}, {"member": "Cd_Ga–Fe_Ga", "note": "HSE06's, DD-r²SCAN's, HISS's and r²SCAN's rest on an extended curve."}, {"member": "Fe_Ga–In_Ga", "note": "Its own record has further notes."}]}]}